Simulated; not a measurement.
{"formula": "GeO2", "space_group": "P3_121", "property": "a dopant's or impurity's charge states, levels and formation energy", "of": {"defect": "interstitial Au"}, "series": ["Guests between the atoms in GeO2 (P3_121)", "Au between the atoms in different crystals"], "results": {"r²SCAN": {"method": {"name": "r²SCAN supercell at one k-point, searched from several starting structures in PBEsol, corrected for its size, and set against HSE06's band edges, with the energies of the states that are stable or nearly so from a larger supercell of 162 atoms", "program": "VASP 6.6.1 for the supercells and the alignment of the band edges, and our DFT code for the host's permittivities, gap in HSE06 and competing phases, with our own scripts for the search, the relaxations and the size correction", "known_error": "As it's run here, against 10 measured levels of interstitials (all in Si or Ge), this method was 0.08 eV off on average, or 7% of the gap (18% at worst), where guessing mid-gap is 27% off. Any that it didn't find in the gap (2) count as at its edge. That passed our mark. As it's run here, against 33 measured levels of 4d and 5d metals on a site (21 in Si or Ge), this method was 0.18 eV off on average, or 14% of the gap (35% at worst), and mostly too high, where guessing mid-gap is 26% off. Any that it didn't find in the gap (5) count as at its edge. That passed our mark. The tests of the method as it's run here weren't blind: the calculation, and our rules for which values count, were refined after results on those cases had been seen, though nothing was fitted to them. Formation energies were checked only for 8 interstitial 3d metals in Si, and were 0.43 eV (16%) from measured ones on average, and mostly too low.", "formation_energies": "They are VASP's, all lowered by 0.01 eV, which is our DFT code's difference from it on single points at a charge of +1, each with its own elements. That is because VASP's PAW files here are lighter. At a charge of −1 the shifted energy still lies about 0.15 eV below our DFT code's."}, "values": {"host_band_gap_in_HSE06_eV": 5.49, "stable_charges": [3, 2, 1, -1], "transition_levels": [{"charges": "+3/+2", "above_valence_band_eV": 0.81, "below_conduction_band_eV": 4.67}, {"charges": "+2/+1", "above_valence_band_eV": 1.43, "below_conduction_band_eV": 4.05}, {"charges": "+1/-1", "above_valence_band_eV": 4.39, "below_conduction_band_eV": 1.1}], "formation_energy_with_fermi_level_at_valence_band_top_eV": {"+4": -2.5, "+3": -2.93, "+2": -2.12, "+1": -0.69, "0": 4.07, "-1": 8.09}, "formation_energy_with_fermi_level_in_mid_gap_eV": 2.05, "growth_for_these_energies": {"favours_the_defect": "most", "chemical_potentials_from_elements_at_0_K_eV": {"Au": 0.0}, "in_equilibrium_with": ["elemental Au"]}, "unpaired_electrons": {"+3": 0, "+2": 1, "+1": 0, "-1": 0}, "capture_of_a_carrier": {"charge_before": -1, "captures": "hole", "zero_phonon_line_eV": 4.02, "relaxation_energy_eV": 1.21, "mean_phonon_energy_meV": null, "huang_rhys_factor": null, "classical_barrier_to_nonradiative_capture_eV": null, "emission_peak_if_radiative_eV": 2.82, "emission_width_at_300_K_eV": 0.66}}, "bader_charges": {"method": "Bader's partition of r²SCAN's density in our DFT code, on VASP's structures and spins, in units of e. They are usually much smaller than formal charges.", "by_the_cell's_charge": {"+3": {"guest": 1.28, "nearest_neighbours": [{"element": "O", "count": 4, "mean_charge": -1.1, "in_the_perfect_crystal": -1.27}]}, "+2": {"guest": 0.96, "nearest_neighbours": [{"element": "O", "count": 2, "mean_charge": -1.16, "in_the_perfect_crystal": -1.27}]}, "+1": {"guest": 0.49, "nearest_neighbours": [{"element": "O", "count": 2, "mean_charge": -1.19, "in_the_perfect_crystal": -1.27}]}, "−1": {"guest": 0.05, "nearest_neighbours": [{"element": "Ge", "count": 1, "mean_charge": 1.93, "in_the_perfect_crystal": 2.53}, {"element": "O", "count": 2, "mean_charge": -1.25, "in_the_perfect_crystal": -1.27}]}}}, "second_code": {"method": "Our DFT code repeated the stable states in r²SCAN as single points on VASP's structures and spins, with its own PAW files and its own energies of the elements. It then searched each for a lower electronic state, with the spin free and the atoms held. The structures, the band edges, any change in a larger supercell and any hydrogen-like estimate are taken from the first calculation, so those aren't checked.", "levels_above_valence_band": {"(+3/+2)": {"VASP_eV": 0.81, "dft_eV": 0.76, "difference_as_percent_of_the_gap": -0.9}, "(+2/+1)": {"VASP_eV": 1.43, "dft_eV": 1.39, "difference_as_percent_of_the_gap": -0.7}, "(+1/−1)": {"VASP_eV": 4.39, "dft_eV": 4.46, "difference_as_percent_of_the_gap": 1.4}}, "formation_energy_from_the_elements_in_mid_gap": {"VASP_eV": 2.06, "dft_eV": 2.06, "difference_as_percent": -0.5}, "search_by_charge": {"+3": "It found no state more than 0.05 eV lower.", "+2": "It found no state more than 0.05 eV lower.", "+1": "It found no state more than 0.05 eV lower.", "−1": "It found no state more than 0.05 eV lower."}}, "g0w0": {"method": "Our DFT code ran G₀W₀ from r²SCAN, without spin–orbit coupling, on the host's own cell, with a k-mesh of 3×3×3, and on the defect's closed shells, with the supercell's 72 sites and one k-point. A closed shell's quasiparticle gives the level with the atoms held, and our own code corrects that for the cell's size, taking its charge as a point. VASP's energy of the relaxation that follows is added where an electron leaves, and subtracted where one arrives. A level that takes several electrons at once is the mean of its steps. These levels weren't converged in the cell's size or checked against measurements, and a d or f level can depend strongly on the functional from which G₀W₀ starts.", "host's_gap_eV": 6.73, "levels": {"(+3/+2)": {"r²SCAN's_level_as_percent_of_HSE06's_gap": 15, "G₀W₀'s_level_above_its_valence_band_eV": 1.1, "as_percent_of_its_gap": 16, "steps": [{"from_charge": 3, "to_charge": 2, "G₀W₀'s_level_with_the_atoms_held_eV": 3.32, "r²SCAN's_relaxation_energy_eV": 1.98, "change_in_a_larger_supercell_eV": -0.24}]}, "(+2/+1)": {"r²SCAN's_level_as_percent_of_HSE06's_gap": 26, "G₀W₀'s_level_above_its_valence_band_eV": 1.76, "as_percent_of_its_gap": 26, "steps": [{"from_charge": 1, "to_charge": 2, "G₀W₀'s_level_with_the_atoms_held_eV": 0.94, "r²SCAN's_relaxation_energy_eV": 0.85, "change_in_a_larger_supercell_eV": -0.03}]}, "(+1/−1)": {"r²SCAN's_level_as_percent_of_HSE06's_gap": 80, "G₀W₀'s_level_above_its_valence_band_eV": 5.24, "as_percent_of_its_gap": 78, "steps": [{"from_charge": 1, "to_charge": 0, "G₀W₀'s_level_with_the_atoms_held_eV": 6.22, "r²SCAN's_relaxation_energy_eV": 0.49, "change_in_a_larger_supercell_eV": 0.06}, {"from_charge": -1, "to_charge": 0, "G₀W₀'s_level_with_the_atoms_held_eV": 3.52, "r²SCAN's_relaxation_energy_eV": 1.21, "change_in_a_larger_supercell_eV": -0.04}]}}}}, "HSE06": {"method": {"name": "HSE06 supercell at one k-point, with the atoms relaxed from where r²SCAN left them after a search in PBEsol, and corrected for its size, with r²SCAN's changes of energy in a larger supercell of 162 atoms", "program": "Our DFT code, after the semilocal runs in VASP 6.6.1, with our own scripts for the search, the relaxations and the size correction", "known_error": "As it's run here, against 9 measured levels of interstitials (all in Si or Ge), this method was 0.13 eV off on average, or 12% of the gap (28% at worst), where guessing mid-gap is 26% off. Any that it didn't find in the gap (2) count as at its edge. That missed our pass mark, since it lacked over a fifth of the levels. It gave no value for 1 more. As it's run here, against 33 measured levels of 4d and 5d metals on a site (21 in Si or Ge), this method was 0.12 eV off on average, or 10% of the gap (32% at worst), and mostly too high, where guessing mid-gap is 26% off. Any that it didn't find in the gap (6) count as at its edge. That passed our mark. The tests of the method as it's run here weren't blind: the calculation, and our rules for which values count, were refined after results on those cases had been seen, though nothing was fitted to them."}, "values": {"host_band_gap_eV": 5.59, "stable_charges": [3, 2, 1, -1], "transition_levels": [{"charges": "+3/+2", "above_valence_band_eV": 0.67, "below_conduction_band_eV": 4.92}, {"charges": "+2/+1", "above_valence_band_eV": 1.31, "below_conduction_band_eV": 4.27}, {"charges": "+1/-1", "above_valence_band_eV": 4.55, "below_conduction_band_eV": 1.04}]}}, "DD-RSH-CAM": {"method": {"name": "DD-RSH-CAM supercell at one k-point, with the atoms relaxed from where r²SCAN left them after a search in PBEsol, and corrected for its size, with r²SCAN's changes of energy in a larger supercell of 162 atoms", "program": "Our DFT code, after the semilocal runs in VASP 6.6.1, with our own scripts for the search, the relaxations and the size correction", "known_error": "As it's run here, against 9 measured levels of interstitials (all in Si or Ge), this method was 0.23 eV off on average, or 20% of the gap (54% at worst), and mostly too high, where guessing mid-gap is 26% off. Any that it didn't find in the gap (2) count as at its edge. That missed our pass mark, since it lacked over a fifth of the levels. It gave no value for 1 more. As it's run here, against 31 measured levels of 4d and 5d metals on a site (21 in Si or Ge), this method was 0.17 eV off on average, or 13% of the gap (32% at worst), and mostly too high, where guessing mid-gap is 25% off. Any that it didn't find in the gap (6) count as at its edge. That passed our mark. It gave no value for 2 more. The tests of the method as it's run here weren't blind: the calculation, and our rules for which values count, were refined after results on those cases had been seen, though nothing was fitted to them."}, "values": {"host_band_gap_eV": 8.38, "stable_charges": [4, 3, 2, 1, -1], "transition_levels": [{"charges": "+4/+3", "above_valence_band_eV": 0.96, "below_conduction_band_eV": 7.42}, {"charges": "+3/+2", "above_valence_band_eV": 1.81, "below_conduction_band_eV": 6.56}, {"charges": "+2/+1", "above_valence_band_eV": 2.81, "below_conduction_band_eV": 5.57}, {"charges": "+1/-1", "above_valence_band_eV": 6.36, "below_conduction_band_eV": 2.01}], "capture_of_a_carrier": {"charge_before": 2, "captures": "electron", "zero_phonon_line_eV": 5.57, "relaxation_energy_eV": 1.19, "mean_phonon_energy_meV": 63, "huang_rhys_factor": 18.9, "classical_barrier_to_nonradiative_capture_eV": 4.01, "emission_peak_if_radiative_eV": 4.37, "emission_width_at_300_K_eV": 0.71}}}}, "agreement": "The functionals r²SCAN, HSE06 and DD-RSH-CAM agree that this defect can turn positive (a donor level) or negative (an acceptor level), but not on its charges: in r²SCAN and HSE06 it is stable at a charge of +3, +2, +1 and −1; in DD-RSH-CAM at +4, +3, +2, +1 and −1. A level counts here however deep it is, and needn't dope the crystal. Of the levels that can be compared, (+2/+1) differs most: r²SCAN, HSE06 and DD-RSH-CAM put it 26%, 23% and 34% of the way up their gaps, and differ by 11% of the gap. These results aren't independent: the hybrids start from r²SCAN's structures and spins, or from each other's, and try no other charge, and r²SCAN takes HSE06's band edges.", "formation_energy_from_the_elements_in_mid_gap": {"about": "The guest comes from its element at 0 K, and any atom that it replaces returns to its own, so no compound limits their chemical potentials. The Fermi level is in the middle of HSE06's gap, and each method has its own lowest charge there. The elements have r²SCAN's structures and magnetic orders in each method, but for weak moments and moves worth under 0.05 eV, and any change that r²SCAN found in a larger supercell is added in each. Unless it's noted otherwise, the r²SCAN and rev-vdW-DF2 values are VASP's, shifted by our DFT code's difference from it on single points in r²SCAN. The HSE06 value comes from the same code and supercells as its levels, with no dispersion forces. The rev-vdW-DF2 value comes from single points in VASP on r²SCAN's structures and spins, at each charge within 0.5 eV of the lowest in r²SCAN. HSE06's and rev-vdW-DF2's formation energies haven't been checked against measurements.", "r²SCAN": {"program": "VASP, shifted towards our DFT code", "charge": 1, "energy_eV": 2.06}, "HSE06": {"program": "our DFT code", "charge": 1, "energy_eV": 2.31, "by_charge_with_fermi_level_at_valence_band_top_eV": {"+3": -2.46, "+2": -1.8, "+1": -0.48, "−1": 8.62}}, "rev-vdW-DF2": {"program": "VASP, shifted towards our DFT code", "charge": 1, "energy_eV": 1.96}, "agreement": {"on_the_sign": "they agree", "spread_eV": 0.35, "spread_as_percent_of_the_mean_size": 17}}, "explaining_quantities": {"about": "These are for the first supercell, and the charges that came out stable, except those whose energy is only an estimate. Each functional relaxes from the last one's structure, and stops once it's predicted to gain under 8 meV more (16 in r²SCAN, after its first step), so distances may be a few hundredths of an Å off its own minimum, or still the last one's. One k-point can split bonds that should be equal, by as much as 6% for a soft centre in a narrow gap, and so a splitting of that size doesn't show a real distortion. A guest's move off its site may be false too. Orbitals are Kohn–Sham ones at the supercell's one k-point, which misses the band edges, and count from that functional's own valence-band top with no correction for the cell's charge, so they aren't transition levels. The nearest atoms needn't all be bonded.", "host_band_edges_on_r²SCAN's_structure_with_the_mean_potentials_aligned": {"r²SCAN": {"valence_band_top_eV": 0.0, "conduction_band_bottom_eV": 4.24}, "HSE06": {"valence_band_top_eV": -0.88, "conduction_band_bottom_eV": 4.61}}, "host_static_permittivity_in_r²SCAN_principal_values": [5.9, 5.9, 6.0], "r²SCAN": {"moments_and_shares": "within VASP's atomic spheres", "by_charge": {"+3": {"nearest_atoms_Å": {"O": [1.97, 1.98, 2.04, 2.1]}, "largest_move_of_a_host_atom_Å": 1.76, "the_cell's_moment_μB": 0, "highest_filled_orbital": {"eV": 0.2, "percent_on_the_guest": 12}, "lowest_empty_orbital": {"eV": 2.51, "percent_on_the_guest": 50}}, "+2": {"no_atom_moved_in_this_functional": true, "nearest_atoms_Å": {"O": [2.04, 2.04, 2.61, 2.62]}, "largest_move_of_a_host_atom_Å": 0.31, "the_cell's_moment_μB": 1, "moment_on_the_guest_μB": 0.54, "highest_filled_orbital": {"eV": 0.53, "percent_on_the_guest": 49}, "lowest_empty_orbital": {"eV": 1.36, "percent_on_the_guest": 61}}, "+1": {"nearest_atoms_Å": {"O": [2.05, 2.05, 2.82, 2.83]}, "largest_move_of_a_host_atom_Å": 0.32, "the_cell's_moment_μB": 0, "highest_filled_orbital": {"eV": 1.33, "percent_on_the_guest": 66}, "lowest_empty_orbital": {"eV": 4.3, "percent_on_the_guest": 8}}, "-1": {"nearest_atoms_Å": {"Ge": [2.32], "O": [2.33, 2.37, 2.88]}, "largest_move_of_a_host_atom_Å": 1.82, "the_cell's_moment_μB": 0, "highest_filled_orbital": {"eV": 2.46, "percent_on_the_guest": 49}, "lowest_empty_orbital": {"eV": 4.55, "percent_on_the_guest": 5}}}}, "HSE06": {"moments_and_shares": "Hirshfeld's and Voronoi's, in our DFT code", "by_charge": {"+3": {"nearest_atoms_Å": {"O": [1.93, 1.98, 2.03, 2.09]}, "largest_move_of_a_host_atom_Å": 1.74, "the_cell's_moment_μB": 0, "highest_filled_orbital": {"eV": 0.12, "percent_on_the_guest": 3}, "lowest_empty_orbital": {"eV": 3.98, "percent_on_the_guest": 44}}, "+2": {"nearest_atoms_Å": {"O": [2.02, 2.02, 2.56, 2.57]}, "largest_move_of_a_host_atom_Å": 0.28, "the_cell's_moment_μB": 1, "moment_on_the_guest_μB": 0.61, "highest_filled_orbital": {"eV": 0.56, "percent_on_the_guest": 42}, "lowest_empty_orbital": {"eV": 2.69, "percent_on_the_guest": 59}}, "+1": {"nearest_atoms_Å": {"O": [2.04, 2.04, 2.81, 2.82]}, "largest_move_of_a_host_atom_Å": 0.29, "the_cell's_moment_μB": 0, "highest_filled_orbital": {"eV": 1.59, "percent_on_the_guest": 61}, "lowest_empty_orbital": {"eV": 5.85, "percent_on_the_guest": 6}}, "-1": {"nearest_atoms_Å": {"Ge": [2.29], "O": [2.36, 2.4, 2.95]}, "largest_move_of_a_host_atom_Å": 1.88, "the_cell's_moment_μB": 0, "highest_filled_orbital": {"eV": 2.89, "percent_on_the_guest": 45}, "lowest_empty_orbital": {"eV": 6.06, "percent_on_the_guest": 4}}}}, "DD-RSH-CAM": {"moments_and_shares": "Hirshfeld's and Voronoi's, in our DFT code", "by_charge": {"+4": {"nearest_atoms_Å": {"O": [1.91, 1.97, 1.97, 2.04]}, "largest_move_of_a_host_atom_Å": 1.43, "the_cell's_moment_μB": 1, "moment_on_the_guest_μB": 0.04, "highest_filled_orbital": {"eV": 0.19, "percent_on_the_guest": 4}, "lowest_empty_orbital": {"eV": 5.79, "percent_on_the_guest": 4}}, "+3": {"nearest_atoms_Å": {"O": [1.9, 1.96, 2.0, 2.07]}, "largest_move_of_a_host_atom_Å": 1.73, "the_cell's_moment_μB": 0, "highest_filled_orbital": {"eV": 0.13, "percent_on_the_guest": 0}, "lowest_empty_orbital": {"eV": 6.61, "percent_on_the_guest": 46}}, "+2": {"nearest_atoms_Å": {"O": [2.02, 2.02, 2.52, 2.52]}, "largest_move_of_a_host_atom_Å": 0.27, "the_cell's_moment_μB": 1, "moment_on_the_guest_μB": 0.68, "highest_filled_orbital": {"eV": 0.49, "percent_on_the_guest": 37}, "lowest_empty_orbital": {"eV": 5.38, "percent_on_the_guest": 65}}, "+1": {"nearest_atoms_Å": {"O": [2.05, 2.05, 2.79, 2.79]}, "largest_move_of_a_host_atom_Å": 0.29, "the_cell's_moment_μB": 0, "highest_filled_orbital": {"eV": 1.97, "percent_on_the_guest": 63}, "lowest_empty_orbital": {"eV": 8.61, "percent_on_the_guest": 7}}, "-1": {"nearest_atoms_Å": {"Ge": [2.29], "O": [2.36, 2.46, 2.96]}, "largest_move_of_a_host_atom_Å": 1.94, "the_cell's_moment_μB": 0, "highest_filled_orbital": {"eV": 3.62, "percent_on_the_guest": 44}, "lowest_empty_orbital": {"eV": 8.84, "percent_on_the_guest": 6}}}}}, "structure": {"host": {"relaxed_in": "r²SCAN", "relaxed_by": "our DFT code", "cell": {"a": 4.988, "c": 5.674}, "sites": [["Ge", "3a", 0.4511, 0, "1/3"], ["O", "6c", 0.093, 0.6968, 0.4232]], "starting_structure": "a measured one from the Crystallography Open Database"}, "defect_in_r²SCAN": {"supercell_vectors_Å": [[-4.988, -8.639, 0.0], [-9.975, 0.0, 0.0], [0.0, 0.0, -11.349]], "the_16_nearest_atoms_from_the_guest_by_charge_Å": {"+3": [["O", 0.1, -0.88, 1.76], ["O", 0.49, 1.56, 1.12], ["O", -0.72, -1.68, -0.92], ["O", -0.47, 1.07, -1.74], ["O", -2.74, 0.0, -0.35], ["Ge", 0.59, 0.53, 2.74], ["O", 2.95, 0.02, -0.09], ["Ge", -2.3, 1.25, -1.57], ["Ge", -2.58, -1.74, -0.48], ["Ge", 1.42, 3.01, 0.56], ["Ge", 0.48, 0.71, -3.31], ["Ge", 0.34, -3.12, -1.39], ["O", 2.11, 0.49, -2.73], ["Ge", 3.1, 1.17, -1.42], ["O", 2.42, 2.69, -0.85], ["O", 1.97, -2.71, -1.89]], "+2": [["O", -0.07, 1.99, -0.43], ["O", -0.07, -2.0, 0.42], ["O", 0.56, 1.29, 2.19], ["O", 0.56, -1.29, -2.21], ["O", -2.23, -0.51, 1.43], ["O", -2.22, 0.5, -1.44], ["O", 2.5, 0.41, -1.37], ["O", 2.51, -0.4, 1.36], ["Ge", 0.88, 2.62, 1.03], ["Ge", 0.89, -2.62, -1.04], ["Ge", -1.81, 2.17, -1.02], ["Ge", -1.81, -2.18, 1.01], ["Ge", 1.63, 0.0, 2.86], ["Ge", 1.63, 0.0, -2.87], ["O", 0.55, -1.31, 3.33], ["O", 0.55, 1.31, -3.34]], "+1": [["O", -0.11, -2.0, 0.42], ["O", -0.11, 2.0, -0.43], ["O", -2.38, -0.48, 1.44], ["O", -2.37, 0.49, -1.47], ["O", 0.64, 1.49, 2.4], ["Ge", 0.83, -2.58, -1.05], ["O", 0.63, -1.47, -2.42], ["Ge", 0.83, 2.6, 1.03], ["O", 2.57, 0.36, -1.44], ["Ge", -1.85, -2.1, 0.98], ["O", 2.58, -0.34, 1.43], ["Ge", -1.85, 2.11, -0.99], ["Ge", 1.6, 0.06, 2.85], ["Ge", 1.59, -0.04, -2.87], ["O", 0.52, -1.26, 3.28], ["O", 0.51, 1.29, -3.3]], "-1": [["Ge", -1.68, 1.37, -0.81], ["O", 0.11, -2.24, 0.62], ["O", 1.79, 1.56, 0.06], ["O", -2.31, -0.71, 1.56], ["O", 1.01, 1.02, 2.61], ["O", 0.76, -1.87, -2.2], ["Ge", -1.65, -2.27, 1.06], ["O", -2.85, 0.06, -1.28], ["Ge", 0.94, -2.94, -0.81], ["O", 2.74, -0.89, 1.55], ["O", 0.7, 0.83, -3.11], ["Ge", 1.78, -0.52, -2.74], ["Ge", 1.77, 2.37, 1.68], ["O", -2.5, 2.28, 0.49], ["O", 3.05, -0.15, -1.58], ["Ge", 1.85, -0.48, 3.03]]}}}, "notes": {"on all the methods": ["Charges from +5 to −1 were calculated, in a supercell of 72 atoms whose images lie 10.0 Å apart. There, at one mean-value k-point, away from Γ, VASP relaxed 206 defect structures with PBEsol, and then, with r²SCAN, the best at each charge that the defect held. A relaxation stops, often at its first step in the second functional, once it is predicted to gain under 4 meV more in the first or 8 meV in the second (16 after its first step), and that gain is counted. One that runs out of steps may have up to 50 meV left. The size correction (after Kumagai and Oba) uses a static permittivity of 5.9 to 6.0 by axis. Of the structures in PBEsol, 144 began from random places, at charges of +4, +3, +2, +1, 0 and −1, and 19 of these came to no usable end. An earlier best structure at each such charge was also relaxed further in PBEsol, towards a tolerance of 0.2 meV. Where PBEsol left other forms near the best there, the lowest few were relaxed in r²SCAN too. Last, eight in PBEsol began from the best structure of a nearby charge. That stage, with its finds carried to nearby charges, lowered the first supercell's own state by 0.49 eV at +4, 0.72 eV at +3 and 0.18 eV at −1. Its best at +5 was so far from stable in PBEsol that it was taken no further.", "Only its likeliest places and some random ones were calculated, so a lower one may have been missed.", "A guest that takes a host atom's site, and leaves that atom between the others, can count as this defect too, but the search often misses such forms. The values aren't compared with those of the two as separate defects, which may cost less.", "Only the nearest neighbours are listed, so longer bonds may be left out.", "Every value leaves out spin–orbit coupling, which in r²SCAN hardly changes the host's gap. It is strong in the 5d shell of Au, so any level or spin that involves that shell is less sure.", "The host was relaxed with its symmetry kept. On a coarser k-mesh that both codes took, VASP's gap with the supercell's PAW files differs from our DFT code's in HSE06 by −0.032 eV (−0.6%), and in DD-RSH-CAM by −0.039 eV (−0.5%).", "DD-RSH-CAM's share of exact exchange comes from the electronic permittivity in r²SCAN, and wasn't made self-consistent. Fitted to the screening in the random-phase approximation on r²SCAN's bands, its inverse range is 1.37 Å⁻¹.", "The search can still miss a lower structure. In 91 settled defects of a random sample, twelve further random starting structures at each charge that they held lowered the least energy at some Fermi level by over 0.1 eV in 11, in r²SCAN's first supercell. The median of those falls was 0.4 eV (17% of the gap), and the largest 1.9 eV. Counting unstable charges too, 27 of 424 states fell by over 0.1 eV. This record's search had one more round than was tested there, and how often that still misses a structure wasn't measured.", "At a charge of +4 and −1, the search's last stage replaced its earlier state, for a gain of under 0.5 eV. That earlier state could still be the lower in a larger supercell or a hybrid.", "To scale any error here, 0.1 eV is 1.8% of this crystal's gap in HSE06. The tests and other runs of ours that the methods' notes cite mostly used earlier builds of the programs."], "on r²SCAN": ["Aligned by the mean electrostatic potential, HSE06's valence-band top lies 0.88 eV below r²SCAN's, and its conduction-band bottom 0.37 eV above r²SCAN's, whose gap is 4.24 eV with the supercell's settings. Unless it is said below, a deep level stays put while those edges move, so its depth changes by that edge's shift.", "With r²SCAN, VASP also relaxed the states that are stable or nearly so in a larger supercell, of 162 atoms whose images lie 14.3 Å apart, and corrected them likewise. That changed their energies by +0.23 eV at +3, 0.00 eV at +2, −0.03 eV at +1, +0.03 eV at 0 and −0.01 eV at −1. The results include those changes, while the structures and the relaxation that follows a capture are the first cell's. Any other charge takes the change of the nearest one that was repeated. Counting from the valence-band top, the first cell alone gave (+3/+2) at 1.05 eV; (+2/+1) at 1.46 eV; (+1/−1) at 4.38 eV. A still larger cell might move (+3/+2) by up to as much again, either way.", "The level (+1/−1) takes more than one electron at once (negative U), and there the charge 0 lies 0.36 eV higher.", "At a charge of +3, it has 4 O at 1.97 to 2.10 Å, and one Ge atom has moved 1.8 Å away from it. At a charge of +2, with one unpaired electron and 57% of the atoms' spin on one Au, it has 2 O at 2.04 Å. At a charge of +1, it has 2 O at 2.05 Å. At a charge of −1, it has 1 Ge at 2.32 Å and 2 O at 2.33 to 2.37 Å, and 2 O atoms have moved 1.4 to 1.8 Å off their sites.", "At a charge of −1 the defect can capture a hole from the valence-band top, which frees 4.02 eV. The atoms then rearrange, by 19.1 amu^½ Å in mass-weighted distance, and give 1.21 eV to phonons, so the emission peaks at 2.82 eV. Of that relaxation, 0.30 eV is the correction for the cell's size, mostly for the ions' polarisation beyond it. The motion and its forces are only those within the cell. An atom moves by 1.5 Å or more, even to the nearest copy of the final structure. Any error in HSE06's gap passes into these energies. This capture is at the level (0/−1), 4.02 eV above the valence-band top and 1.46 eV below the conduction-band bottom. That isn't among the levels above, since the state at a charge of 0 misses being stable by 0.36 eV where it comes nearest. In that state, with one unpaired electron and 71% of the atoms' spin on two O and one Au, it has 2 O at 2.19 to 2.38 Å and 1 Ge at 2.41 Å. One pair of parabolas doesn't describe so long a move, so the phonons' energy, the Huang–Rhys factor and the barrier can't be trusted. This isn't the light of a transition within Au's own d or f shells, which wasn't calculated. The hole is taken from its band's edge, though by this method it first traps itself in this crystal, by 0.81 eV, which would lower the zero-phonon line by as much. In our tests of an earlier version of this method in GaN, emission peaks were 0.15 to 0.9 eV too low, or 4 to 26% of its gap.", "Where Au has a partly filled d or f shell, its levels are less sure, since r²SCAN misplaces such a shell.", "With the Fermi level less than 1.06 eV above the valence-band top its energy is below zero, so it would form until it had pushed the Fermi level back.", "At a charge of +4, where it isn't stable, the last carriers may be the band's own, which only so small a cell holds near the defect. The size correction reaches 4.7 eV in the first supercell, so the energy at a charge of +4, +3 and +2 is less sure. The level (+3/+2) lies inside r²SCAN's own valence band, and would leave the gap if it moved with that edge to HSE06's. By this method, the last hole at a charge of +3 is bound hardly more deeply, if at all, than one that traps itself in the perfect crystal, which gains 0.81 eV with its self-interaction avoided. So it may belong or pass to the host, and that charge may not be stable. HSE06 often makes so wide a gap too narrow, by a few tenths of an eV or, in the widest, by over 2 eV, so levels may lie further from one edge or both than is given, and one just inside the true gap may be missed. The edges' error also passes into the formation energies of charged states, and of those with a shallow or localised carrier.", "The chemical potentials rest on energies at 0 K in r²SCAN, by our DFT code, of the elements, the host and any competing phases, each relaxed within its symmetry and searched for lower magnetic states in small cells. Those phases were picked from lists of known and predicted crystals by earlier calculations and learned potentials' estimates, so one may have been missed. Unmeasured cells that seem to be only the host with a little of the guest weren't counted."], "on HSE06": ["Our DFT code then relaxed the perfect cell and six of the defect's structures in HSE06, on the same lattice. The perfect cell's atoms moved by up to 0.06 Å, which gained 0.86 eV, and the defect's structures were given the same moves beforehand. The valence-band top and the gap of 5.58 eV are HSE06's by our DFT code for the crystal's own cell, whose atoms were relaxed likewise, but on a k-mesh and with its symmetry kept. That widened the gap by 0.10 eV.", "At each structure's end our DFT code searched for a lower electronic state, with the net spin free. The atoms were held in that search, so it can miss a state that is lower only once they have moved. For the states that count it found none more than 0.03 eV lower.", "With r²SCAN, VASP also relaxed the states that are stable or nearly so in a larger supercell, of 162 atoms whose images lie 14.3 Å apart, and corrected them likewise. That changed their energies by +0.23 eV at +3, 0.00 eV at +2, −0.03 eV at +1, +0.03 eV at 0 and −0.01 eV at −1. HSE06 wasn't run in that cell, and its energies at those charges are given the same changes. A still larger cell might move a level by up to as much again, either way. Any other charge takes the change of the nearest one that was repeated.", "As the Fermi level rises through the gap, the defect's charge goes from +3 to +2, then +1, then −1. (+3/+2) lies 0.67 eV above the valence-band top and 4.92 eV below the conduction-band bottom. (+2/+1) lies 1.31 eV above the valence-band top and 4.27 eV below the conduction-band bottom. (+1/−1) lies 4.55 eV above the valence-band top and 1.04 eV below the conduction-band bottom. It takes more than one electron at once (negative U), and there the charge 0 lies 0.43 eV higher.", "Counting from the valence-band top, the study from r²SCAN's energies, in HSE06's gap of 5.49 eV on r²SCAN's structure, has (+3/+2) at 0.81 eV; (+2/+1) at 1.43 eV; (+1/−1) at 4.39 eV.", "At a charge of +3, it has 4 O at 1.93 to 2.09 Å, and one Ge atom has moved 1.7 Å away from it. At a charge of +2, with one unpaired electron and 61% of the atoms' spin on one Au, it has 2 O at 2.02 Å. At a charge of +1, it has 2 O at 2.04 Å. At a charge of −1, it has 1 Ge at 2.29 Å and 2 O at 2.36 to 2.40 Å, and 2 O atoms have moved 1.5 to 1.9 Å away from it.", "The defect's own relaxation in HSE06 gained 0.35 eV at +4, 0.20 eV at +3, 0.07 eV at +2, 0.03 eV at +1, 0.05 eV at 0 and 0.25 eV at −1.", "The following capture's numbers are only for information, and aren't settled, since one of its two states isn't counted as stable. At a charge of −1 the defect can capture a hole from the valence-band top, which frees 4.12 eV. The atoms then rearrange, by 19.7 amu^½ Å in mass-weighted distance, and give 1.44 eV to phonons, so the emission peaks at 2.68 eV. Of that relaxation, 0.31 eV is the correction for the cell's size, mostly for the ions' polarisation beyond it. The motion and its forces are only those within the cell. An atom moves by 1.5 Å or more, even to the nearest copy of the final structure. By the forces that set off that motion, the phonons' mean energy is 47 meV, and so the Huang–Rhys factor is 31. That makes the band 0.61 eV wide at half its height in the cold, and 0.72 eV at 300 K. The two states' parabolas cross 1.3 eV up, which is the classical barrier to capture without light. Any error in HSE06's gap passes into these energies. This capture is at the level (0/−1), 4.12 eV above the valence-band top and 1.46 eV below the conduction-band bottom. That isn't among the levels above, since the state at a charge of 0 misses being stable by 0.43 eV where it comes nearest. In that state, with one unpaired electron and 67% of the atoms' spin on one Au and two O, it has 2 O at 2.18 to 2.45 Å and 1 Ge at 2.41 Å.", "Where Au has a partly filled d or f shell, its levels are less sure, since its starting structures and spins come from semilocal functionals, and a hybrid too can misplace such a shell.", "In the study in r²SCAN, the last hole at a charge of +3 is bound hardly more deeply, if at all, than one that traps itself in the perfect crystal, which gains 0.81 eV with its self-interaction avoided. So it may belong or pass to the host, and that charge may not be stable. HSE06 often makes so wide a gap too narrow, by a few tenths of an eV or, in the widest, by over 2 eV, so levels may lie further from one edge or both than is given, and one just inside the true gap may be missed."], "on DD-RSH-CAM": ["Our DFT code then relaxed the perfect cell and six of the defect's structures in DD-RSH-CAM, on the same lattice. The perfect cell's atoms moved by up to 0.12 Å, which gained 3.44 eV, and the defect's structures were given the same moves beforehand. The valence-band top and the gap of 8.38 eV are DD-RSH-CAM's by our DFT code for the crystal's own cell, whose atoms were relaxed likewise, but on a k-mesh and with its symmetry kept. That widened the gap by 0.43 eV. DD-RSH-CAM's share of exact exchange falls from 100% at short range to 34% at long range, which is the inverse of the crystal's electronic permittivity, and is half way between at 0.3 Å.", "At each structure's end our DFT code searched for a lower electronic state, with the net spin free. The atoms were held in that search, so it can miss a state that is lower only once they have moved. For the states that count it found none more than 0.03 eV lower.", "With r²SCAN, VASP also relaxed the states that are stable or nearly so in a larger supercell, of 162 atoms whose images lie 14.3 Å apart, and corrected them likewise. That changed their energies by +0.23 eV at +3, 0.00 eV at +2, −0.03 eV at +1, +0.03 eV at 0 and −0.01 eV at −1. DD-RSH-CAM wasn't run in that cell, and its energies at those charges are given the same changes. A still larger cell might move a level by up to as much again, either way. Any other charge takes the change of the nearest one that was repeated.", "As the Fermi level rises through the gap, the defect's charge goes from +4 to +3, then +2, then +1, then −1. (+4/+3) lies 0.96 eV above the valence-band top and 7.42 eV below the conduction-band bottom. (+3/+2) lies 1.81 eV above the valence-band top and 6.56 eV below the conduction-band bottom. (+2/+1) lies 2.81 eV above the valence-band top and 5.57 eV below the conduction-band bottom. (+1/−1) lies 6.36 eV above the valence-band top and 2.01 eV below the conduction-band bottom. It takes more than one electron at once (negative U), and there the charge 0 lies 0.48 eV higher.", "Counting from the valence-band top, the study from r²SCAN's energies, in HSE06's gap of 5.5 eV, has (+3/+2) at 0.81 eV; (+2/+1) at 1.43 eV; (+1/−1) at 4.39 eV. That puts (+3/+2) 4.67 eV, (+2/+1) 4.05 eV and (+1/−1) 1.10 eV below HSE06's conduction-band bottom.", "At a charge of +3, it has 4 O at 1.90 to 2.07 Å, and one Ge atom has moved 1.7 Å away from it. At a charge of +4, with one unpaired electron and 87% of the atoms' spin on one O, it has 4 O at 1.91 to 2.04 Å, and 2 Ge atoms have moved 1.4 Å off their sites. At a charge of +2, with one unpaired electron and 68% of the atoms' spin on one Au, it has 2 O at 2.02 Å. At a charge of +1, it has 2 O at 2.05 Å. At a charge of −1, it has 1 Ge at 2.29 Å and 2 O at 2.36 to 2.46 Å, and 2 O atoms have moved 1.6 to 1.9 Å away from it.", "The defect's own relaxation in DD-RSH-CAM gained 1.34 eV at +4, 0.74 eV at +3, 0.19 eV at +2, 0.10 eV at +1, 0.15 eV at 0 and 0.86 eV at −1.", "At a charge of +2 the defect can capture an electron from the conduction-band bottom, which frees 5.57 eV. The atoms then move, by 3.0 amu^½ Å in mass-weighted distance, and give 1.19 eV to phonons, so the emission peaks at 4.37 eV. Of that relaxation, 0.31 eV is the correction for the cell's size, mostly for the ions' polarisation beyond it. The motion and its forces are only those within the cell. By the forces that set off that motion, the phonons' mean energy is 63 meV, and so the Huang–Rhys factor is 19. That makes the band 0.65 eV wide at half its height in the cold, and 0.71 eV at 300 K. The two states' parabolas cross 4.0 eV up, which is the classical barrier to capture without light. Any error in DD-RSH-CAM's gap passes into these energies. Stiff modes rule the phonons' mean energy, so the Huang–Rhys factor is a lower bound. This isn't the light of a transition within Au's own d or f shells, which wasn't calculated. This hybrid's light, as it's calculated here, wasn't checked against measurement.", "Where Au has a partly filled d or f shell, its levels are less sure, since its starting structures and spins come from semilocal functionals, and a hybrid too can misplace such a shell.", "In the study in r²SCAN, the last hole at a charge of +4 and +3 is bound hardly more deeply, if at all, than one that traps itself in the perfect crystal, which gains 0.81 eV with its self-interaction avoided. So it may belong or pass to the host, and those charges may not be stable. In our tests on oxides of Zn, Cd or main-group metals, DD-RSH-CAM's gap was usually wider than the measured one, in nine of them by 0.7 eV on average. So this gap may be too wide, and levels may lie nearer one edge or both than is given.", "The search can miss holes that are trapped on separate anions, and the hybrid was given a further start for them only where its notes say so, on one choice of atoms. So a state with several holes may lie lower than any here, by some tenths of an eV or more, which would move or add levels on the valence band's side."]}, "run_times": ["HSE06 single point, with a search for lower states, in our DFT code, 2 runs (72 to 73 atoms): 205 to 521 s each on 8 vCPUs (AMD EPYC, Intel Xeon).", "HSE06 relaxation, with a search for lower states, in our DFT code, 9 runs (72 to 73 atoms): 194 to 2,995 s each on 8 vCPUs (AMD EPYC, Intel Xeon).", "HSE06 band edges of the host in our DFT code (9 atoms): 13 s on 16 vCPUs (AMD EPYC).", "HSE06 relaxation of the host's own cell in our DFT code (9 atoms): 27 s on 8 vCPUs (AMD EPYC).", "HSE06 band edges of the host in our DFT code (9 atoms): 71 s on 8 vCPUs (Intel Xeon).", "DD-RSH-CAM single point, with a search for lower states, in our DFT code, 2 runs (72 to 73 atoms): 363 to 628 s each on 8 vCPUs (AMD EPYC, Intel Xeon).", "DD-RSH-CAM relaxation, with a search for lower states, in our DFT code, 8 runs (72 to 73 atoms): 320 to 5,028 s each on 8 vCPUs (AMD EPYC, Intel Xeon).", "DD-RSH-CAM band edges of the host in our DFT code (9 atoms): 24 s on 16 vCPUs (AMD EPYC).", "DD-RSH-CAM relaxation of the host's own cell in our DFT code (9 atoms): 123 s on 8 vCPUs (Intel Xeon).", "DD-RSH-CAM band edges of the host in our DFT code (9 atoms): 52 s on 8 vCPUs (Intel Xeon).", "HSE06 single point of a reference in our DFT code (1 atoms): 15 s on 8 vCPUs (AMD EPYC).", "r²SCAN single point, with a search for lower states, in our DFT code, 5 runs (72 to 73 atoms): 39 to 152 s each on 8 vCPUs (AMD EPYC, Intel Xeon).", "r²SCAN single point of a reference in our DFT code (1 atoms): 7 s on 8 vCPUs (Intel Xeon).", "G₀W₀ of the host in our DFT code (9 atoms): 6 s on 16 vCPUs (AMD EPYC).", "G₀W₀ of a doped supercell in our DFT code, 3 runs (73 atoms): 62 to 203 s each on 16 vCPUs (AMD EPYC)."]}